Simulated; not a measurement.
{"series": "on hydroxylated α-Al₂O₃(0001), with 15.3 bridging OH per nm²: YL₃ binds at O–H and loses L as HL", "what_changes": "the ligand L", "about": "These values are gathered from the members' own records, and the series may have further members that aren't given here. A pair of members is compared in the methods that have both. The methods disagree on it if two put it in opposite orders, each by more than any stated margin, and it's otherwise too close to tell if one is within that margin. Signs are counted likewise. A percentage is null where the mean size is within the margin. Agreement between methods doesn't show that they're right.", "quantities": [{"quantity": "the barrier from the lowest earlier minimum on the surface to the saddle, in eV", "methods_and_checks": ["Plane-wave PAW DFT on slabs in VASP 6.6.1, with no zero-point terms. A learned potential proposed the structures, r²SCAN+rVV10 converged them, and any other method is a single point on those. This sort of step missed our check against measurements. Against 4 measured apparent activation energies, of silanes with silica's OH and of water with Al–CH₃, with zero-point terms added, r²SCAN+rVV10 was off by 0.27 eV on average (31% of their mean size), and too low in 2. On the same structures the error was 0.26 eV (30%) in HSE06-D3(BJ), 0.28 eV (33%) in rev-vdW-DF2, 0.48 eV (56%) in RPBE. Of 5 differences over 0.3 eV between those cases, r²SCAN+rVV10 had the right sign in 3, and was off by 0.45 eV (55%) on average. One reference was measured in supercritical CO₂, and one is our slope through two measured rates. No barrier of a metal precursor, or on a nitride, was checked. As a rough test of energies, one molecule's ligand exchanges in r²SCAN+rVV10 released this share of a whole cycle's measured heat, which includes the film's condensation: 72% for Al₂O₃. These checks, and any counts of repeated searches, are from calculations in our DFT code, another code. On our DFT code's structures for 81 cases, VASP's barriers and energies differed from that code's by a mean 0.016 eV in r²SCAN+rVV10 (1.4% of their mean size), by 0.009 eV or less in HSE06-D3(BJ) and RPBE (under 1%), and by 0.031 eV in rev-vdW-DF2 (3%). In the 38 quickest of 64 cases that were repeated whole, r²SCAN+rVV10's values differed by a median 0.013 eV (1%). But three of those searches ended with another path or site, and had values up to fourfold, or 1.5 eV, apart. RPBE has no dispersion term, so can put a state that dispersion binds, as it does a large adsorbed molecule, far too high. The methods' agreement is therefore also counted without it."], "members": [{"member": "Cp", "r²SCAN+rVV10": 1.04, "HSE06-D3(BJ)": 1.09, "rev-vdW-DF2": 0.98, "RPBE": 2.16}, {"member": "MeCp", "r²SCAN+rVV10": 1.35, "HSE06-D3(BJ)": 1.53, "rev-vdW-DF2": 1.22, "RPBE": 1.01}], "agreement": {"margin": 0.03, "all methods but RPBE": {"on_each_member's_sign": {"agree": 2, "disagree": 0}, "on_each_pair's_order": {"agree": 1, "disagree": 0}}, "all methods": {"on_each_member's_sign": {"agree": 2, "disagree": 0}, "on_each_pair's_order": {"agree": 0, "disagree": 1}}, "HSE06-D3(BJ) against r²SCAN+rVV10": {"on_each_member's_sign": {"agree": 2, "disagree": 0}, "on_each_pair's_order": {"agree": 1, "disagree": 0}, "mean_difference": 0.115, "mean_absolute_difference_as_percent_of_the_mean_size": 9.6, "mean_absolute_difference_in_changes_between_members_as_percent_of_their_mean_size": 41.9}, "rev-vdW-DF2 against r²SCAN+rVV10": {"on_each_member's_sign": {"agree": 2, "disagree": 0}, "on_each_pair's_order": {"agree": 1, "disagree": 0}, "mean_difference": -0.095, "mean_absolute_difference_as_percent_of_the_mean_size": 7.9, "mean_absolute_difference_in_changes_between_members_as_percent_of_their_mean_size": 22.6}, "RPBE against r²SCAN+rVV10": {"on_each_member's_sign": {"agree": 2, "disagree": 0}, "on_each_pair's_order": {"agree": 0, "disagree": 1}, "mean_difference": 0.39, "mean_absolute_difference_as_percent_of_the_mean_size": 61.1, "mean_absolute_difference_in_changes_between_members_as_percent_of_their_mean_size": 471.0}}}, {"quantity": "the largest rise on the whole way from the reactants to the products, any desorption included, in eV", "methods_and_checks": ["Plane-wave PAW DFT on slabs in VASP 6.6.1, with no zero-point terms. A learned potential proposed the structures, r²SCAN+rVV10 converged them, and any other method is a single point on those. This sort of step missed our check against measurements. Against 4 measured apparent activation energies, of silanes with silica's OH and of water with Al–CH₃, with zero-point terms added, r²SCAN+rVV10 was off by 0.27 eV on average (31% of their mean size), and too low in 2. On the same structures the error was 0.26 eV (30%) in HSE06-D3(BJ), 0.28 eV (33%) in rev-vdW-DF2, 0.48 eV (56%) in RPBE. Of 5 differences over 0.3 eV between those cases, r²SCAN+rVV10 had the right sign in 3, and was off by 0.45 eV (55%) on average. One reference was measured in supercritical CO₂, and one is our slope through two measured rates. No barrier of a metal precursor, or on a nitride, was checked. As a rough test of energies, one molecule's ligand exchanges in r²SCAN+rVV10 released this share of a whole cycle's measured heat, which includes the film's condensation: 72% for Al₂O₃. These checks, and any counts of repeated searches, are from calculations in our DFT code, another code. On our DFT code's structures for 81 cases, VASP's barriers and energies differed from that code's by a mean 0.016 eV in r²SCAN+rVV10 (1.4% of their mean size), by 0.009 eV or less in HSE06-D3(BJ) and RPBE (under 1%), and by 0.031 eV in rev-vdW-DF2 (3%). In the 38 quickest of 64 cases that were repeated whole, r²SCAN+rVV10's values differed by a median 0.013 eV (1%). But three of those searches ended with another path or site, and had values up to fourfold, or 1.5 eV, apart. RPBE has no dispersion term, so can put a state that dispersion binds, as it does a large adsorbed molecule, far too high. The methods' agreement is therefore also counted without it."], "members": [{"member": "Cp", "r²SCAN+rVV10": 1.04, "HSE06-D3(BJ)": 1.09, "rev-vdW-DF2": 0.98, "RPBE": 2.55}, {"member": "MeCp", "r²SCAN+rVV10": 1.35, "HSE06-D3(BJ)": 1.53, "rev-vdW-DF2": 1.22, "RPBE": 2.54}], "agreement": {"margin": 0.03, "all methods but RPBE": {"on_each_member's_sign": {"agree": 2, "disagree": 0}, "on_each_pair's_order": {"agree": 1, "disagree": 0}}, "all methods": {"on_each_member's_sign": {"agree": 2, "disagree": 0}, "on_each_pair's_order": {"agree": 0, "disagree": 0, "too_close_to_tell": 1}}, "HSE06-D3(BJ) against r²SCAN+rVV10": {"on_each_member's_sign": {"agree": 2, "disagree": 0}, "on_each_pair's_order": {"agree": 1, "disagree": 0}, "mean_difference": 0.115, "mean_absolute_difference_as_percent_of_the_mean_size": 9.6, "mean_absolute_difference_in_changes_between_members_as_percent_of_their_mean_size": 41.9}, "rev-vdW-DF2 against r²SCAN+rVV10": {"on_each_member's_sign": {"agree": 2, "disagree": 0}, "on_each_pair's_order": {"agree": 1, "disagree": 0}, "mean_difference": -0.095, "mean_absolute_difference_as_percent_of_the_mean_size": 7.9, "mean_absolute_difference_in_changes_between_members_as_percent_of_their_mean_size": 22.6}, "RPBE against r²SCAN+rVV10": {"on_each_member's_sign": {"agree": 2, "disagree": 0}, "on_each_pair's_order": {"agree": 0, "disagree": 0, "too_close_to_tell": 1}, "mean_difference": 1.35, "mean_absolute_difference_as_percent_of_the_mean_size": 113.0, "mean_absolute_difference_in_changes_between_members_as_percent_of_their_mean_size": 103.2}}}, {"quantity": "the saddle's energy from the gas, in eV", "methods_and_checks": ["Plane-wave PAW DFT on slabs in VASP 6.6.1, with no zero-point terms. A learned potential proposed the structures, r²SCAN+rVV10 converged them, and any other method is a single point on those. This sort of step missed our check against measurements. Against 4 measured apparent activation energies, of silanes with silica's OH and of water with Al–CH₃, with zero-point terms added, r²SCAN+rVV10 was off by 0.27 eV on average (31% of their mean size), and too low in 2. On the same structures the error was 0.26 eV (30%) in HSE06-D3(BJ), 0.28 eV (33%) in rev-vdW-DF2, 0.48 eV (56%) in RPBE. Of 5 differences over 0.3 eV between those cases, r²SCAN+rVV10 had the right sign in 3, and was off by 0.45 eV (55%) on average. One reference was measured in supercritical CO₂, and one is our slope through two measured rates. No barrier of a metal precursor, or on a nitride, was checked. As a rough test of energies, one molecule's ligand exchanges in r²SCAN+rVV10 released this share of a whole cycle's measured heat, which includes the film's condensation: 72% for Al₂O₃. These checks, and any counts of repeated searches, are from calculations in our DFT code, another code. On our DFT code's structures for 81 cases, VASP's barriers and energies differed from that code's by a mean 0.016 eV in r²SCAN+rVV10 (1.4% of their mean size), by 0.009 eV or less in HSE06-D3(BJ) and RPBE (under 1%), and by 0.031 eV in rev-vdW-DF2 (3%). In the 38 quickest of 64 cases that were repeated whole, r²SCAN+rVV10's values differed by a median 0.013 eV (1%). But three of those searches ended with another path or site, and had values up to fourfold, or 1.5 eV, apart. RPBE has no dispersion term, so can put a state that dispersion binds, as it does a large adsorbed molecule, far too high. The methods' agreement is therefore also counted without it."], "members": [{"member": "Cp", "r²SCAN+rVV10": 0.01, "HSE06-D3(BJ)": -0.13, "rev-vdW-DF2": 0.14, "RPBE": 2.55}, {"member": "MeCp", "r²SCAN+rVV10": 0.31, "HSE06-D3(BJ)": 0.24, "rev-vdW-DF2": 0.34, "RPBE": 2.54}], "agreement": {"margin": 0.03, "all methods but RPBE": {"on_each_member's_sign": {"agree": 1, "disagree": 1}, "on_each_pair's_order": {"agree": 1, "disagree": 0}}, "all methods": {"on_each_member's_sign": {"agree": 1, "disagree": 1}, "on_each_pair's_order": {"agree": 0, "disagree": 0, "too_close_to_tell": 1}}, "HSE06-D3(BJ) against r²SCAN+rVV10": {"on_each_member's_sign": {"agree": 1, "disagree": 0, "too_close_to_tell": 1}, "on_each_pair's_order": {"agree": 1, "disagree": 0}, "mean_difference": -0.105, "mean_absolute_difference_as_percent_of_the_mean_size": 65.6, "mean_absolute_difference_in_changes_between_members_as_percent_of_their_mean_size": 23.3}, "rev-vdW-DF2 against r²SCAN+rVV10": {"on_each_member's_sign": {"agree": 1, "disagree": 0, "too_close_to_tell": 1}, "on_each_pair's_order": {"agree": 1, "disagree": 0}, "mean_difference": 0.08, "mean_absolute_difference_as_percent_of_the_mean_size": 50.0, "mean_absolute_difference_in_changes_between_members_as_percent_of_their_mean_size": 33.3}, "RPBE against r²SCAN+rVV10": {"on_each_member's_sign": {"agree": 1, "disagree": 0, "too_close_to_tell": 1}, "on_each_pair's_order": {"agree": 0, "disagree": 0, "too_close_to_tell": 1}, "mean_difference": 2.38, "mean_absolute_difference_as_percent_of_the_mean_size": 1490.6, "mean_absolute_difference_in_changes_between_members_as_percent_of_their_mean_size": 103.3}}}, {"quantity": "the adsorption energy, in eV", "methods_and_checks": ["Plane-wave PAW DFT on slabs in VASP 6.6.1, with no zero-point terms. A learned potential proposed the structures, r²SCAN+rVV10 converged them, and any other method is a single point on those. This sort of step missed our check against measurements. Against 4 measured apparent activation energies, of silanes with silica's OH and of water with Al–CH₃, with zero-point terms added, r²SCAN+rVV10 was off by 0.27 eV on average (31% of their mean size), and too low in 2. On the same structures the error was 0.26 eV (30%) in HSE06-D3(BJ), 0.28 eV (33%) in rev-vdW-DF2, 0.48 eV (56%) in RPBE. Of 5 differences over 0.3 eV between those cases, r²SCAN+rVV10 had the right sign in 3, and was off by 0.45 eV (55%) on average. One reference was measured in supercritical CO₂, and one is our slope through two measured rates. No barrier of a metal precursor, or on a nitride, was checked. As a rough test of energies, one molecule's ligand exchanges in r²SCAN+rVV10 released this share of a whole cycle's measured heat, which includes the film's condensation: 72% for Al₂O₃. These checks, and any counts of repeated searches, are from calculations in our DFT code, another code. On our DFT code's structures for 81 cases, VASP's barriers and energies differed from that code's by a mean 0.016 eV in r²SCAN+rVV10 (1.4% of their mean size), by 0.009 eV or less in HSE06-D3(BJ) and RPBE (under 1%), and by 0.031 eV in rev-vdW-DF2 (3%). In the 38 quickest of 64 cases that were repeated whole, r²SCAN+rVV10's values differed by a median 0.013 eV (1%). But three of those searches ended with another path or site, and had values up to fourfold, or 1.5 eV, apart. RPBE has no dispersion term, so can put a state that dispersion binds, as it does a large adsorbed molecule, far too high. The methods' agreement is therefore also counted without it."], "members": [{"member": "Cp", "note": "In its adsorbed state a ligand has slipped on its centre.", "r²SCAN+rVV10": -1.02, "HSE06-D3(BJ)": -1.23, "rev-vdW-DF2": -0.84, "RPBE": 1.43}, {"member": "MeCp", "note": "In its adsorbed state a ligand has slipped on its centre.", "r²SCAN+rVV10": -1.04, "HSE06-D3(BJ)": -1.29, "rev-vdW-DF2": -0.88, "RPBE": 1.53}], "agreement": {"margin": 0.03, "all methods but RPBE": {"on_each_member's_sign": {"agree": 2, "disagree": 0}, "on_each_pair's_order": {"agree": 0, "disagree": 0, "too_close_to_tell": 1}}, "all methods": {"on_each_member's_sign": {"agree": 0, "disagree": 2}, "on_each_pair's_order": {"agree": 0, "disagree": 1}}, "HSE06-D3(BJ) against r²SCAN+rVV10": {"on_each_member's_sign": {"agree": 2, "disagree": 0}, "on_each_pair's_order": {"agree": 0, "disagree": 0, "too_close_to_tell": 1}, "mean_difference": -0.23, "mean_absolute_difference_as_percent_of_the_mean_size": 22.3, "mean_absolute_difference_in_changes_between_members_as_percent_of_their_mean_size": null}, "rev-vdW-DF2 against r²SCAN+rVV10": {"on_each_member's_sign": {"agree": 2, "disagree": 0}, "on_each_pair's_order": {"agree": 0, "disagree": 0, "too_close_to_tell": 1}, "mean_difference": 0.17, "mean_absolute_difference_as_percent_of_the_mean_size": 16.5, "mean_absolute_difference_in_changes_between_members_as_percent_of_their_mean_size": null}, "RPBE against r²SCAN+rVV10": {"on_each_member's_sign": {"agree": 0, "disagree": 2}, "on_each_pair's_order": {"agree": 0, "disagree": 0, "too_close_to_tell": 1}, "mean_difference": 2.51, "mean_absolute_difference_as_percent_of_the_mean_size": 243.7, "mean_absolute_difference_in_changes_between_members_as_percent_of_their_mean_size": null}}}, {"quantity": "the reaction energy, in eV", "methods_and_checks": ["Plane-wave PAW DFT on slabs in VASP 6.6.1, with no zero-point terms. A learned potential proposed the structures, r²SCAN+rVV10 converged them, and any other method is a single point on those. This sort of step missed our check against measurements. Against 4 measured apparent activation energies, of silanes with silica's OH and of water with Al–CH₃, with zero-point terms added, r²SCAN+rVV10 was off by 0.27 eV on average (31% of their mean size), and too low in 2. On the same structures the error was 0.26 eV (30%) in HSE06-D3(BJ), 0.28 eV (33%) in rev-vdW-DF2, 0.48 eV (56%) in RPBE. Of 5 differences over 0.3 eV between those cases, r²SCAN+rVV10 had the right sign in 3, and was off by 0.45 eV (55%) on average. One reference was measured in supercritical CO₂, and one is our slope through two measured rates. No barrier of a metal precursor, or on a nitride, was checked. As a rough test of energies, one molecule's ligand exchanges in r²SCAN+rVV10 released this share of a whole cycle's measured heat, which includes the film's condensation: 72% for Al₂O₃. These checks, and any counts of repeated searches, are from calculations in our DFT code, another code. On our DFT code's structures for 81 cases, VASP's barriers and energies differed from that code's by a mean 0.016 eV in r²SCAN+rVV10 (1.4% of their mean size), by 0.009 eV or less in HSE06-D3(BJ) and RPBE (under 1%), and by 0.031 eV in rev-vdW-DF2 (3%). In the 38 quickest of 64 cases that were repeated whole, r²SCAN+rVV10's values differed by a median 0.013 eV (1%). But three of those searches ended with another path or site, and had values up to fourfold, or 1.5 eV, apart. RPBE has no dispersion term, so can put a state that dispersion binds, as it does a large adsorbed molecule, far too high. The methods' agreement is therefore also counted without it."], "members": [{"member": "Cp", "r²SCAN+rVV10": -0.74, "HSE06-D3(BJ)": -1.02, "rev-vdW-DF2": -0.74, "RPBE": 0.27}, {"member": "MeCp", "r²SCAN+rVV10": -0.6, "HSE06-D3(BJ)": -0.87, "rev-vdW-DF2": -0.57, "RPBE": 0.29}], "agreement": {"margin": 0.03, "all methods but RPBE": {"on_each_member's_sign": {"agree": 2, "disagree": 0}, "on_each_pair's_order": {"agree": 1, "disagree": 0}}, "all methods": {"on_each_member's_sign": {"agree": 0, "disagree": 2}, "on_each_pair's_order": {"agree": 0, "disagree": 0, "too_close_to_tell": 1}}, "HSE06-D3(BJ) against r²SCAN+rVV10": {"on_each_member's_sign": {"agree": 2, "disagree": 0}, "on_each_pair's_order": {"agree": 1, "disagree": 0}, "mean_difference": -0.275, "mean_absolute_difference_as_percent_of_the_mean_size": 41.0, "mean_absolute_difference_in_changes_between_members_as_percent_of_their_mean_size": 7.1}, "rev-vdW-DF2 against r²SCAN+rVV10": {"on_each_member's_sign": {"agree": 2, "disagree": 0}, "on_each_pair's_order": {"agree": 1, "disagree": 0}, "mean_difference": 0.015, "mean_absolute_difference_as_percent_of_the_mean_size": 2.2, "mean_absolute_difference_in_changes_between_members_as_percent_of_their_mean_size": 21.4}, "RPBE against r²SCAN+rVV10": {"on_each_member's_sign": {"agree": 0, "disagree": 2}, "on_each_pair's_order": {"agree": 0, "disagree": 0, "too_close_to_tell": 1}, "mean_difference": 0.95, "mean_absolute_difference_as_percent_of_the_mean_size": 141.8, "mean_absolute_difference_in_changes_between_members_as_percent_of_their_mean_size": 85.7}}}]}